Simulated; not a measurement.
{"formula": "ReFeP", "space_group": "Pnma", "property": "plasma frequency and Fermi velocity", "method": {"name": "r²SCAN", "program": "The DFT code and BoltzTraP2 26.3.1", "known_error": "In our tests on 28 metals, its plasma frequencies missed the measured ones by 13% in the median and were mostly too high, most of all in the magnets Fe and FeSn, at 1.7 and 2.6 times the measured."}, "notes": ["BoltzTraP2 interpolated the bands from 630 irreducible k-points. The sums over the Fermi surface are at 300 K, without spin–orbit coupling. The plasma frequency is Drude's, unscreened. All electrons are taken to have one mean free path λ, which isn't calculated. Correlations that make electrons heavier are left out.", "The remaining notes are on the crystal's structure and ground state.", "r²SCAN puts the magnetic metals Cr, Fe and Co too low in energy beside many of their compounds, so one that has been made can seem unstable, most of all where that element is among its competing phases."], "caution": "Some of these results are doubtful; see the notes after them.", "structure": {"cell": {"a": 5.712, "b": 3.745, "c": 6.518}, "sites": [["Re", "4c", 0.0325, 0.25, 0.1648], ["Fe", "4c", 0.1389, 0.25, 0.568], ["P", "4c", 0.2666, 0.25, 0.8787]], "relaxed_in": "r²SCAN", "starting_structure": "a calculated one from the Materials Cloud three-dimensional crystals database, as copied in the data set Massive Atomic Diversity"}, "values": {"plasma_frequency_eV": 1.17, "rms_fermi_velocity_1e5_m_per_s": 1.53, "resistivity_times_mean_free_path_1e-16_ohm_m2": 67.4, "lowest_plasma_frequency_eV": 0.89, "highest_plasma_frequency_eV": 1.38, "resistivity_times_mean_free_path_along_best_axis_1e-16_ohm_m2": 53.4, "resistivity_times_mean_free_path_along_worst_axis_1e-16_ohm_m2": 98.6}, "ground_state": {"method": "r²SCAN", "program": "dft", "energy_above_hull_meV_per_atom": 51, "magnetic_order": "none"}, "notes_on_the_results": {"notes": ["The plasma frequency is 1.38 eV along b, 1.18 along c and 0.89 along a, with a root mean square of 1.17. On their own k-mesh, these sums have 0.26 states per eV and atom at the Fermi level.", "The resistivity times λ is 53.4 × 10⁻¹⁶ Ω m² along b, 63.8 along c and 98.6 along a, with a harmonic mean of 67.4.", "In this method it has few carriers, whose number rests on a slight overlap of the bands, so these figures are only rough."]}, "run_times": {"this_property": ["r²SCAN single point with band energies, 5 runs (12 atoms, 320 k-points): from 10 s (bands at 105 k-points) to 19 s (bands at 630 k-points) on 16 vCPUs (AMD EPYC), summing to 65 s.", "BoltzTraP2, band interpolation and Boltzmann transport, 3 runs (12 atoms, 6 bands): from 3 s (105 irreducible k-points) to 4 s (630 irreducible k-points) on 4 vCPUs (AMD EPYC), summing to 10 s.", "Together these used 18 vCPU-minutes."]}}